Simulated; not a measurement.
{"step": "ZrF4* + AlI3* → AlFI3* + ZrF3*", "face": "D0₂₃-ZrAl₃(110)", "about": "Part of a network of reactions for the thermal atomic layer deposition of ZrAl3 on itself. The slab was cut from the crystal at rev-vdW-DF2's lattice (a = 4.007, c = 17.296 Å), and is 8.6 Å thick, with its lowest 57% of atoms held and Al outermost. In rev-vdW-DF2 it had the lowest surface energy of 26 endings of 5 low-index faces that aren't polar, each in its smallest cell, at chemical potentials midway between those of the film's equilibria with its two neighbouring solids. In rev-vdW-DF2's tests of this slab with Cl, CO and an adatom, a finer k-mesh than the energies' moved an energy of adsorption by up to 0.03 eV (1.9%), a wider cell (where the site was the same) by 0.01 eV (0.7%), and more held layers by 0.05 eV (3.6%), where the percentages are of those energies' mean size. The film is taken to be this form of the crystal, though it may grow in another, or be amorphous.", "method": "Plane-wave PAW DFT in our DFT code. rev-vdW-DF2 made the structures and vibrations, from starts that learned potentials proposed, and r²SCAN+rVV10, optB88-vdW and RPBE are single points on those structures. optB88-vdW is close kin to rev-vdW-DF2, so their agreement shows little, and RPBE has no dispersion, so it binds large fragments too weakly. A star marks what is adsorbed. Each fragment is alone in its cell on a clean face, where a film that grows is crowded and rough. Energies are electronic, with no zero-point energy unless they say so. The slab is Al66Zr18, with its lowest 48 atoms held, in a cell of 1.47 nm² by 25 Å, with a dipole correction. Its k-mesh is 2×2 shifted for structures and 3×3 shifted for energies, which are extrapolated from a Gaussian smearing of 0.2 eV. Each energy had a search for lower electronic states. rev-vdW-DF2's also tested for a magnet, and the other methods have spin only where it found one. Wavenumbers are with the slab held still, so by the reduced mass the stretch of a bond to one of its atoms is too low, by up to about half where that atom is much the lighter. Reactants and products are each at their lowest found, and apart, from runs that aren't among those timed here. For a metal complex that any cycle doses, a whole silane, H2, O2, O3 and N2O, that is only among the forms in which it lands from the gas. Atoms count as bonded within 1.22 times the sum of their covalent radii plus 0.1 Å, and hollows of different stacking aren't told apart.", "search": "The learned potential PET-MAD began 18 scans and 40 guesses with the bonds half made, and refined the lowest, which it also tried at 24 other places. Another learned potential climbed from 32 copies of the lowest tops. DFT tried 2 of the lowest paths, and a lower one may exist. Moves between sites and conformers are taken to be faster than the step. One calculator jumped between all these structures, which is the likely cause of any warning on its trajectory's energy.", "known_errors": ["Against 15 barriers of small molecules on Ru, Rh, Ir and NiAl, derived from measurements (three are those of functionals that match molecular beams, one of them RPBE), the mean absolute error was 0.41 eV (46% of the mean size) in rev-vdW-DF2, 0.50 (55%) in r²SCAN+rVV10, 0.35 (39%) in optB88-vdW and 0.16 (18%) in RPBE. On average rev-vdW-DF2 put the 7 from the gas 0.56 eV (77%) too low, the 5 splittings on the surface 0.29 eV (31%) too low and the 3 recombinations 0.28 eV (22%) too high. In rev-vdW-DF2, 29 differences between them of over 0.2 eV (0.87 on average) were 58% off, and 86% had the right sign. So rev-vdW-DF2 missed our pass mark (0.2 eV and 25%, with differences under 50% off and 85% right in sign). RPBE met it. Trends between faces are barely tested. No measured case had a halogen, a precursor or a large ligand, or was on Mo or a silicide.", "In all 26 whole reactions that were checked against tabulated enthalpies (of metal halides, carbonyls and RuO₄), all four methods put the way from the gaseous precursor to the film too far uphill, by a mean 1.6 to 1.9 eV a molecule (47% to 57% of the mean size). Their spread doesn't show this error, and how it's shared among the steps is unknown.", "A random 162 steps were searched again on PET-MAD alone, about three times as hard and from another seed. In rev-vdW-DF2 its top was over 0.1 eV lower (about 14% of a typical barrier) in 24, and that much higher in 11. Only 10 of the lower ones were converged saddles that lead to the products, and those were at most 0.5 eV lower.", "As a test of the program alone, VASP made r²SCAN+rVV10 single points on the same structures for 1099 steps of smaller fragments without spin. Its barriers differed from our DFT code's by a mean 0.004 eV (0.6% of their mean size), and by at most 0.03."], "outcome": "The top is a saddle that was converged on DFT's forces, with a negative curvature along its mode. DFT relaxations from its two sides gave the structures before and after it. Those could stop at 0.05 eV/Å, so either may be a shelf and no true minimum.", "top_above_the_reactants_eV": {"r²SCAN+rVV10": 1.33, "RPBE": 1.31}, "reaction_energy_eV": {"rev-vdW-DF2": 1.5, "r²SCAN+rVV10": 1.48, "optB88-vdW": 1.35, "RPBE": 1.04, "range": "0.46 eV, 34% of their mean size (0.15 eV without RPBE)", "signs": "agree"}, "rates": {"about": "By transition-state theory, at kT/h over the highest in free energy of the top and the two sides, with no tunnelling, diffusion or count of equivalent paths. Where two fragments meet, a constant is per site, and is to be multiplied by both coverages. The adsorbate's atoms vibrate harmonically on a rigid slab, with imaginary modes and those under 50 cm⁻¹ raised to that, which understates the entropy of what is loosely bound.", "forward": {"rev-vdW-DF2_zero_point_change_to_the_top_eV": -0.03, "rev-vdW-DF2_prefactor_over_the_top_at_300_°C_per_s": "1.8e+13", "log10_rate_constant_per_s": {"r²SCAN+rVV10": [-2.2, 0.7, 2.7], "optB88-vdW": [-0.8, 1.8, 3.7], "RPBE": [-0.4, 2.0, 3.7], "range_without_RPBE": [1.6, 1.2]}}, "backward": {"rev-vdW-DF2_zero_point_change_to_the_top_eV": -0.04, "rev-vdW-DF2_prefactor_over_the_top_at_300_°C_per_s": "3.3e+12", "log10_rate_constant_per_s": {"rev-vdW-DF2": [13.0, 13.1, 13.1], "r²SCAN+rVV10": [13.0, 13.1, 13.1], "optB88-vdW": [13.0, 13.1, 13.1], "RPBE": [10.0, 10.5, 10.8], "range": [3.0, 2.6, 2.3], "range_without_RPBE": [0.0, 0.0, 0.0]}}}, "in_rev-vdW-DF2": {"apart": {"ZrF4*": "Zr to 4 Al and 1 Zr; F to 1 Al (×4)", "AlI3*": "Al to 4 Al and 1 Zr; I to 1 Al (×3)", "AlFI3*": "F to 1 Al; I to 1 Al", "ZrF3*": "Zr to 5 Al; F to 1 Al (×2)"}, "along_the_path": {"before": {"eV_against_the_top_on_the_structures_mesh": -0.6, "parting_Zr1–F2_Å": 2.14, "forming_F2–Al6_Å": 3.23, "bonded": "Zr to 5 Al; F to 1 Al (×3); Al to 4 Al and 1 Zr; I to 1 Al (×3)"}, "top": {"eV_against_the_top_on_the_structures_mesh": 0.0, "parting_Zr1–F2_Å": 2.89, "forming_F2–Al6_Å": 1.98, "bonded": "Zr to 5 Al; F to 1 Al (×3); Al to 3 Al and 1 Zr; I to 1 Al (×3)"}, "after": {"eV_against_the_top_on_the_structures_mesh": -0.41, "parting_Zr1–F2_Å": 3.5, "forming_F2–Al6_Å": 1.77, "bonded": "Zr to 5 Al; F to 1 Al (×3); Al to 3 Al and 1 Zr; I to 1 Al; I to 2 Al (×2)"}}, "at_the_top": {"bonds_to_the_slab_Å": {"Zr1–Al(s)": [2.89, 2.9, 3.07, 3.12, 3.19], "F2–Al(s)": [1.91], "F3–Al(s)": [1.92], "F5–Al(s)": [1.91], "Al6–Al(s)": [2.8, 2.97, 3.07], "Al6–Zr(s)": [2.9], "I7–Al(s)": [2.75], "I8–Al(s)": [2.69], "I9–Al(s)": [2.89]}, "own_bonds_Å": {"Zr1–F3": 2.09, "Zr1–F4": 1.91, "Zr1–F5": 2.1, "F2–Al6": 1.98, "Al6–I7": 2.84, "Al6–I8": 3.0, "Al6–I9": 2.78}, "bader_charge_e": -2.29, "bader_charges_e": {"Zr1": 1.93, "F2": -0.97, "F3": -0.86, "F4": -0.67, "F5": -0.85, "Al6": 1.15, "I7": -0.68, "I8": -0.67, "I9": -0.68}, "work_function_eV": {"clean": 4.21, "with_it": 4.65}, "d_band_centre_of_the_bonded_atoms_when_clean_eV": 1.24, "largest_move_of_a_slab_atom_Å": 0.27, "wavenumbers_cm-1": "44i 23 30 37 67 71 74 78 85 87 89 96 104 125 134 152 159 170 183 211 261 263 281 357 407 413 624", "structure_Å": "Zr1 0.00 0.00 1.49; F2 1.04 -2.68 1.76; F3 -0.21 2.07 1.64; F4 -1.17 -0.70 2.82; F5 2.07 0.01 1.84; Al6 1.27 -4.62 1.43; I7 1.42 -7.23 2.55; I8 -1.43 -4.56 2.73; I9 3.82 -4.32 2.51; Al(s) 0.19 0.20 -1.39; Al(s) 0.69 -2.33 -0.08; Al(s) 2.70 -0.23 0.05; Al(s) -0.43 2.70 -0.16; Al(s) -2.45 0.69 -0.33; Zr(s) 1.16 -4.77 -1.46; Al(s) -1.34 -4.33 0.06; Al(s) 3.78 -5.28 -0.21; Al(s) 1.77 -7.39 -0.17"}}, "notes": ["Past the top further bonds part, to give AlFI2* + ZrF3* + I*, so the path doesn't end at the equation's products, and any backward rate follows only from detailed balance.", "In rev-vdW-DF2, r²SCAN+rVV10, optB88-vdW the top lies below the reactants or the products, so the barrier is only the rise to the higher of those."], "run_times": ["a search for a fragment's poses with the learned potential PET-MAD (89 atoms): 820 s on 16 vCPUs (AMD EPYC).", "a search for a step's saddles with the learned potential PET-MAD (93 atoms): 3,275 s on 16 vCPUs (Intel Xeon).", "rev-vdW-DF2 search for a saddle and its ends in our DFT code, with the learned potential PET-MAD choosing the steps (93 atoms): 552 s on 16 vCPUs (AMD EPYC).", "rev-vdW-DF2 relaxation of a slab in our DFT code (84 atoms): 34 s on 16 vCPUs (Intel Xeon).", "rev-vdW-DF2 single point on a slab in our DFT code, with a search for lower electronic states, 3 runs (84 to 93 atoms): 63 to 426 s each on 16 vCPUs (AMD EPYC, Intel Xeon).", "r²SCAN+rVV10 single point on a slab in our DFT code, with a search for lower electronic states, 2 runs (84 to 93 atoms): 99 to 349 s each on 16 vCPUs (AMD EPYC, Intel Xeon).", "optB88-vdW single point on a slab in our DFT code, with a search for lower electronic states, 2 runs (84 to 93 atoms): 34 to 56 s each on 16 vCPUs (AMD EPYC).", "RPBE single point on a slab in our DFT code, with a search for lower electronic states, 2 runs (84 to 93 atoms): 31 to 35 s each on 16 vCPUs (AMD EPYC).", "searches for saddles and their ends with a learned potential, and not DFT (93 atoms): 10 s on one shared H100.", "rev-vdW-DF2 force constants of an adsorbate by finite differences in our DFT code, 2 runs (93 atoms): 396 to 421 s each on 16 vCPUs (AMD EPYC)."]}